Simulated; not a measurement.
{"formula": "K", "space_group": "Im-3m", "property": "the elastic constants, and the bulk, shear and Young's moduli, in HSE06", "method": {"name": "small strains in HSE06, starting from the crystal as relaxed in HSE06", "program": "dft", "run_in": "HSE06", "as_run": ["The DFT code strained the relaxed crystal in HSE06. Its stresses are corrected for a coarse k-mesh by runs of r²SCAN. r²SCAN has next to no gap there, so that correction is rough."], "in_general": "The crystal is relaxed in HSE06, with D3 dispersion if its ground state is in HSE06+D3 or has layers, chains or molecules, and strained slightly along each independent direction, in its magnetic order. Each cell's atoms are relaxed on a coarse k-mesh, and r²SCAN's change of stress on a fine one corrects for that, except in magnetic, correlated or nearly gapless insulators. The moduli are Hill's means at 0 K. The DFT code relaxes the crystal and each strained cell's atoms, and gives the stresses. Our own scripts combine them and fit the constants.", "caveats": ["Those differ slightly, which adds to the error of any difference between the runs, and can by itself fail a check."]}, "caution": "Some of these results are doubtful; see the notes after them.", "values": {"bulk_modulus_in_HSE06_in_GPa": 4, "shear_modulus_in_HSE06_in_GPa": 1, "Young's_modulus_in_HSE06_in_GPa": 3}, "structure": {"cell": {"a": 5.324}, "sites": [["K", "2a", 0, 0, 0]], "relaxed_in": "HSE06", "starting_structure": "a measured one from the Crystallography Open Database"}, "notes_on_the_results": {"notes": ["The DFT code strained the relaxed crystal in HSE06. Its stresses are corrected for a coarse k-mesh by runs of r²SCAN. r²SCAN has next to no gap there, so that correction is rough.", "Elastic constants in GPa (atoms relaxed under strains of about 2%): C₁₁ = 4.0, C₁₂ = 3.3, C₄₄ = 2.7.", "A polycrystal, by Hill's mean: bulk modulus 3.5 GPa, shear modulus 1.3 GPa, Young's modulus 3.4 GPa, Poisson's ratio 0.34. The crystal is so anisotropic that the mean is only a rough guide, since Reuss's and Voigt's bounds put the shear modulus between 0.8 and 1.8 GPa.", "With 1,000 k-points on the coarse mesh in place of 729, the bulk and shear moduli are 3.5 and 1.2 GPa, and single strains' stiffnesses move by up to 21%.", "Held at the hybrid's lattice and not its own, and with its atoms relaxed, r²SCAN gives a bulk modulus of 3.6 GPa and a shear modulus of 1.3 GPa."], "on_the_method": {"caveats": ["With 1,000 k-points on the coarse mesh in place of 729, the bulk and shear moduli are 3.5 and 1.2 GPa, and single strains' stiffnesses move by up to 21%."]}}, "run_times": {"this_calculation": ["r²SCAN relaxation in a fixed cell for the elastic constants (1 atom, 18×18×18 k-mesh, 1 step): 3 s on 4 vCPUs (AMD EPYC).", "r²SCAN relaxation in a fixed cell for the elastic constants, 2 runs (1 atom, 18×18×18 k-mesh, 1 step): 6 s each on 16 vCPUs (AMD EPYC).", "HSE06 relaxation in a fixed cell for the elastic constants, 2 runs (1 atom, 9×9×9 k-mesh, 1 step): 19 to 33 s each on 16 vCPUs.", "r²SCAN single point for the elastic constants, 4 runs (1 atom): from 4 s (9×9×9 k-mesh) to 4 s (10×10×10 k-mesh) on 4 vCPUs (AMD EPYC), summing to 16 s.", "r²SCAN single point for the elastic constants, 2 runs (1 atom, 18×18×18 k-mesh): 7 s each on 4 vCPUs (AMD EPYC).", "HSE06 single point for the elastic constants, 2 runs (1 atom, 10×10×10 k-mesh): 19 to 44 s each on 16 vCPUs (AMD EPYC).", "Together these used 36 vCPU-minutes."]}}